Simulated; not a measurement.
{"material": "amorphous C₆₅H₃₅ at 1.672 g/cm³", "family": "covalent amorphous films", "design": {"base": "C", "second": "H", "second_percent": 35, "third": null, "third_percent": 0, "fourth": null, "fourth_percent": 0, "packing": 63}, "nominal_atomic_percent": {"C": 65.0, "H": 35.0}, "method": "Learned potentials (NEPs) cooled 6 melts of about 131 atoms (starting temperature 4000 K) at 8.8 to 35 K/ps, at the design's density. Of several coolings of each, the amorphous one of lowest energy was annealed by the learned potential PET-MAD. The amorphous ones were 5 from NEP89. r²SCAN+rVV10 then relaxed each glass's atoms at 0 K. Springs hindered gas molecules from forming while it was hot, and where there is Si they also hinder any O from bonding to C or H. The density is an input. So fast a quench leaves far more dangling bonds than a real film has, and the composition may really crystallise or unmix. VASP then calculated the cells in r²SCAN+rVV10 at one k-point, without spin. A cell counts as relaxed if no force is over 0.15 eV/Å. A learned potential proposes how the ions follow a strain or a field, and directions in which it slides are pinned. That can leave one cell's modulus a fifth too high. The moduli are Voigt's averages, an upper bound. Neighbours are counted within 0.4 Å of the sum of their covalent radii but not across four-membered rings, and their means are over the atoms other than hydrogen. The mean bond length averages each kind of bond's median, and leaves out bonds to hydrogen. The formation energy is from the elements' crystals and molecules, whose runs had their own cutoff and k-meshes, with no correction. The electrons' responses are plain r²SCAN's. The spectrum is of independent electrons on a finer mesh, with the empty bands raised by HSE06's shift. The index is at 633 nm, from ε∞ in a finite field, with that spectrum's dispersion. A defect's absorption can pull a cell's index below √ε∞.", "check_against_measurements": {"summary": "Against measurements on deposited films, at their measured densities, this method's mean error, and its root-mean-square error in a change, were: Young's modulus 15% high and 31% (9 cases, and 4 with no value); index 31% high and 76% (10 cases, and 7 with no value); dielectric constant κ 4% low and 23% (13 cases, and 1 with no value). Over amorphous materials of all sorts, they were 1% high and 2% for 50 bond lengths, and 1% high and 13% for 53 coordination numbers. The index did no better than predicting no change. No formation energy or thermal conductivity was compared.", "properties": {"Young's modulus": {"bar": "missed, with an error in a change of 31%, against a bar of 22% and 143% for predicting no change", "least_change_taken_as_resolved": "37%"}, "dielectric constant κ": {"bar": "missed, with an error in a change of 23%, against a bar of 15% and 40% for predicting no change", "least_change_taken_as_resolved": "27%"}, "mean bond length": {"bar": "missed, with an error in a change of 2.7% among films, against a bar of 2% and 22% for predicting no change", "least_change_taken_as_resolved": "4%"}, "mean coordination number": {"bar": "missed, with an error in a change of 13% (15% among films), against a bar of 10% and 69% for predicting no change", "least_change_taken_as_resolved": "17%"}}, "failed": {"refractive index": "an error in a change of 76%, against a bar of 3.5% and 18% for predicting no change"}}, "caution": "Some of these results are doubtful; see the notes after them.", "density_g_per_cm3": {"mean": 1.672, "standard_error": 0.0, "cells": 5}, "youngs_modulus_gpa": {"mean": 97.386, "standard_error": 5.245, "cells": 5}, "mean_coordination": {"mean": 3.194, "standard_error": 0.017, "cells": 5}, "mean_bond_length_angstrom": {"mean": 1.438, "standard_error": 0.005, "cells": 5}, "formation_energy_ev_per_atom": {"mean": 0.181, "standard_error": 0.013, "cells": 5}, "pressure_gpa": {"mean": 1.131, "standard_error": 0.665, "cells": 5}, "reuss_lower_bound_on_youngs_modulus_gpa": 71.839, "neighbours": {"C": {"C": {"number": 2.656, "median_distance_angstrom": 1.438}, "H": {"number": 0.539, "median_distance_angstrom": 1.089}}, "H": {"C": {"number": 1.0, "median_distance_angstrom": 1.089}}}, "notes_on_the_results": {"remarks": ["1 of the 6 melts ended with crystallites or stacked layers, and is left out.", "Cell 1 gave no response to a field. The electrons didn't reach self-consistency.", "Cell 3 gave no response to a field. The electrons didn't reach self-consistency.", "Cell 4 gave no response to a field. Its ε∞ was very uneven or far too large, as a level in the gap can make it, and is left out.", "HSE06's highest filled and lowest empty levels at Γ, which may be a defect's, lie 0.37, 0.84, 1.14 eV apart in the cells. It puts the six levels on each side of the gap 0.56 eV further apart, on average, than r²SCAN does."]}, "run_times": ["melt and quenches on learned NEPs in LAMMPS, and an anneal on PET-MAD-S 1.6, 6 runs (131 to 132 atoms): 4,568 to 5,992 s each on 4 vCPUs (Intel Xeon).", "r²SCAN+rVV10 relaxation in VASP, 5 runs (131 to 132 atoms): 503 to 873 s each on 16 vCPUs (AMD EPYC, Intel Xeon).", "r²SCAN response to a field in VASP, with no result, 2 runs: 3,370 to 4,529 s each on 16 vCPUs (Intel Xeon).", "r²SCAN+rVV10 elastic constants in VASP, 5 runs (131 to 132 atoms): 634 to 912 s each on 16 vCPUs (AMD EPYC, Intel Xeon).", "HSE06 levels in VASP, 3 runs (131 to 132 atoms): 83 to 105 s each on 16 vCPUs (AMD EPYC, Intel Xeon).", "r²SCAN optical spectrum in VASP, 3 runs (131 to 132 atoms): 160 to 388 s each on 16 vCPUs (AMD EPYC, Intel Xeon).", "r²SCAN response to a field in VASP (132 atoms): 1,291 s on 16 vCPUs (Intel Xeon).", "r²SCAN+rVV10 force constants in VASP (132 atoms): 666 s on 16 vCPUs (AMD EPYC)."]}